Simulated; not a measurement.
{"formula": "EuAgSeF", "space_group": "P4/nmm", "property": "magnetic ground state among collinear orders", "method": {"name": "r²SCAN", "program": "dft", "known_error": "On compounds whose moments are Eu's in our tests, it told rightly whether a magnet has a net moment or is an antiferromagnet in 40 of 65, gave a net moment to 25 of the 51 antiferromagnets, and gave moments to all 6 that have no magnetic order. Its competing phases and elements may have used one too. Put on one zero, their energies agreed within 0.13 meV per atom in nine of ten, but about one magnetic run in fifty ended in another state."}, "notes": ["The moments are spins alone, and a site's is that within a sphere whose radius is about 0.4 of its atom's shortest bond.", "The polarisation is averaged over about 0.1 eV.", "r²SCAN can make the volume of a compound of divalent Eu 5% too small.", "r²SCAN can choose the wrong magnetic order in a metal."], "caution": "Some of these results are doubtful; see the notes after them.", "structure": {"origin_choice": 2, "cell": {"a": 4.114, "c": 9.318}, "sites": [["Ag", "2a", 0.75, 0.25, 0], ["Eu", "2c", 0.25, 0.25, 0.3475], ["Se", "2c", 0.25, 0.25, 0.7974], ["F", "2b", 0.75, 0.25, 0.5]], "relaxed_in": "r²SCAN", "starting_structure": "a measured one from the Crystallography Open Database"}, "values": {"magnetic_order": "ferromagnetic", "kind_of_order_is_decided_in_this_method": false, "net_moment_μB_per_formula_unit": 6.99, "magnetisation_T": 1.03, "site_moments_μB": {"Eu": 6.73}, "spin_polarisation_at_fermi_level_percent": 91, "list_of_orders": [{"order": "parallel spins", "energy_meV_per_magnetic_atom": 0}, {"order": "spins opposed in all of the Eu–Eu pairs at 4.07 Å, none at 5.82 Å and 2/3 at 7.10 Å", "energy_meV_per_magnetic_atom": 0.6}, {"order": "spins opposed in none of the Eu–Eu pairs at 4.07 Å, none at 5.82 Å and 1/3 at 7.10 Å", "energy_meV_per_magnetic_atom": 2.5}, {"order": "spins opposed in all of the Eu–Eu pairs at 4.07 Å, none at 5.82 Å and all at 7.10 Å", "energy_meV_per_magnetic_atom": 2.7}]}, "ground_state": {"method": "r²SCAN", "program": "dft", "energy_above_hull_meV_per_atom": 16}, "notes_on_the_results": {"notes": ["By their coarse meshes of k-points, the list's energies can be several meV off.", "Going by its formulas, the lowest mixture of competing phases holds more trivalent Eu than the crystal does. r²SCAN binds that ion too weakly, and so puts the crystal too low against that mixture.", "The magnetic order is undecided, since the lowest states are too close to rank with confidence. One of them has opposed spins and no net moment, and the values are for another.", "This is the lowest state found from ten collinear starts. The list's distances and energies, per Eu, are from rougher runs with fewer k-points, on the structure relaxed from parallel spins. With the full k-points, and relaxed only where that promised a gain, the best other state lies 0.3 meV per Eu higher. The list leaves out further states, from +2.9 up.", "It isn't a half-metal: the minority spin has a gap of 1.70 eV, but the Fermi level lies 0.30 eV above it. r²SCAN puts europium's filled 4f states too high, which often closes a gap, and then makes its magnetic order and spin polarisation unreliable. In that functional the crystal's electrons nearly fill whole bands, so the real one may well be a semiconductor."]}}